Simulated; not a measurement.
{"formula": "Y4AuAl3", "space_group": "P4/mmm", "property": "Mössbauer parameters", "of": {"nucleus": "197Au"}, "method": {"name": "r²SCAN", "program": "dft", "known_error": "Those of linear gold(I) were 11 to 38% too small, and those of square-planar gold(III) up to 1.9 mm/s off, most of all where the measured one is near zero."}, "notes": ["Spin–orbit coupling is left out, which can move the gradients at and beside Au. In our tests it moved some heavy elements' by next to nothing, and Bi's in Bi₂Se₃ by over half.", "The line was fitted to shifts from −1.47 to +2.45 mm/s, so one outside that range may be further off."], "values": {"sites": {"Au": {"isomer_shift_mm_per_s": null, "quadrupole_splitting_mm_per_s": -0.38, "Vzz_1e21_V_per_m2": -3.56, "asymmetry": 0, "Vzz_axis": "along c"}}}, "structure": {"cell": {"a": 3.613, "c": 14.36}, "sites": [["Y", "2g", 0, 0, 0.122], ["Y", "2g", 0, 0, 0.375], ["Au", "1c", 0.5, 0.5, 0], ["Al", "1d", 0.5, 0.5, 0.5], ["Al", "2h", 0.5, 0.5, 0.251]], "relaxed_in": "r²SCAN", "starting_structure": "a calculated one from the Alexandria database"}, "ground_state": {"method": "r²SCAN", "program": "dft", "energy_above_hull_meV_per_atom": 57, "magnetic_order": "none"}, "notes_on_the_results": {"notes": ["The parameters are for atoms at rest. Velocities are for the γ ray of 77.3 keV. The splitting has the sign of eQVzz, for the ground level's tabulated quadrupole moment Q of +547 mb (Stone, IAEA, INDC(NDS)-0833, 2021).", "At Au the isomer shift comes out as +5.72 mm/s.", "By Löwdin's projections in the DFT code, Au's d orbitals hold 9.58 electrons, and dxy + dx²−y² − (dxz + dyz)/2 − dz² is 0.00, with z along the axis of Vzz. These counts move charge from anions to cations, so they compare only between sites with like neighbours, and to about 0.03 electron. A positive imbalance makes Vzz more positive, but uneven p orbitals, which aren't counted, often outweigh it.", "The isomer shift is against a source in Pt, from the density at the nucleus by a straight line that is fitted to the measured shifts of 12 sites. It misses those by nearly a fifth of their range, so the shift isn't given as a value."]}, "run_times": {"this_property": ["r²SCAN single point with electric field gradients (8 atoms, 2,048 k-points): 2.0 min on 4 vCPUs (Intel Xeon).", "r²SCAN single point with electric field gradients on a coarser k-mesh as a check (8 atoms, 972 k-points): 56 s on 4 vCPUs (Intel Xeon).", "r²SCAN single point (8 atoms, 484 k-points): 13 s on 4 vCPUs (AMD EPYC).", "Together these used 13 vCPU-minutes."]}}